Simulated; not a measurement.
{"formula": "PdGaCrO6", "space_group": "P4_2nm", "property": "refractive index and optical absorption", "method": {"name": "r²SCAN by independent particles, moved to HSE06's gap, without excitons, local fields, phonons or spin–orbit coupling", "program": "dft"}, "notes": ["Optical spectrum by independent particles, in the DFT code with r²SCAN, without excitons, local fields, phonons or spin–orbit coupling. Every transition is moved up by 0.83 eV, which makes the least direct gap 0.95 eV, as in HSE06. That is also its band gap.", "HSE06 can hold up moments and open a false gap in a compound that is really a metal, as many with one d electron or a mixed valence are.", "The remaining notes are on the crystal's structure and ground state.", "r²SCAN can choose the wrong magnetic order, or give one to a crystal that really has none."], "caution": "Some of these results are doubtful; see the notes after them.", "structure": {"cell": {"a": 4.47, "c": 8.937}, "sites": [["Pd", "2a", 0, 0, 0], ["Ga", "2a", 0, 0, 0.3323], ["Cr", "2a", 0, 0, 0.665], ["O", "4c", 0.1887, 0.1887, 0.5045], ["O", "4c", 0.1906, 0.1906, 0.8234], ["O", "4c", 0.2038, 0.2038, 0.1689]], "relaxed_in": "r²SCAN", "starting_structure": "a calculated one from the Alexandria database"}, "values": {"refractive_index_at_589_nm": null, "onset_of_direct_absorption_at_1_per_μm_eV": null}, "ground_state": {"method": "r²SCAN", "program": "dft", "energy_above_hull_meV_per_atom": 70, "magnetic_order": "antiferromagnetic"}, "notes_on_the_results": {"notes": ["The unshifted direct gap is under 0.15 eV. The dipoles grow as one over that gap, and a shift doesn't shrink them, so the absorption near the edge can be far too high. So none of the figures in these notes is given as a value.", "The transition across r²SCAN's least direct gap, at M, is weak: its Kane energy 2|p|²/m is 0.15 eV, as a mean over polarisations (0.23 across c and 0.00 along c). No transition at that point up to 3.0 eV higher has a mean Kane energy of 1 eV. But absorption is strong just above that gap, from transitions at other k-points, so this one doesn't describe the edge, which is given no Kane energy.", "Averaged over polarisations, absorption reaches 1 per μm (10⁴ cm⁻¹) at 0.95 eV, which is at the band gap of 0.95 eV, and 10 per μm at 0.97 eV. At 589 nm (2.10 eV) it is 34 per μm.", "Some polarisation reaches 1 per μm at 0.95 eV, and at 1.17 eV all of them do, a spread of 0.22 eV. By axis, it is first reached at 0.95 eV across c and 1.17 eV along c.", "Up to 8 eV, the mean ε₂ has peaks of 8.5 at 1.1 eV, 11 at 2.1 eV, 11 at 3.5 eV and 7.7 at 5.5 eV.", "With the ions held, the mean permittivity is 12.89 in the static limit, for a long-wave index of 3.59 and a birefringence of 0.184. At 589 nm the mean refractive index is 3.60 (3.33 across c and 4.10 along c), with a birefringence of 0.776. That photon's energy lies above the direct gap, so the index there is the real part of a complex one, and can change fast with the wavelength. The mean index doesn't rise from 656 nm to 486, where it is 4.10 and 3.19, so it has no Abbe number.", "Sunlight (AM1.5G) offers 50.9 mA/cm² above the band gap of 0.95 eV, of which a film 500 nm thick on a mirror, with no reflection at its front, absorbs 50.9. With only the radiative loss of a perfect absorber with that gap, the film's efficiency would be 31.1%.", "The shift exceeds the gap that it corrects, so the strength of the absorption near the edge is uncertain. In a magnet one shift for all transitions is crude, and those within an ion's own shell, which colour many such crystals, are missing.", "The remaining notes are on the crystal's structure and ground state.", "Without a U, the gap in r²SCAN of a compound with moments on an open d shell can be several times too narrow."], "on_the_method": {"known_error": "Our tests don't cover a spectrum that fails its checks."}}, "run_times": {"this_property": ["HSE06 single point with band energies, 2 runs (18 atoms, 75 k-points, bands at 5 k-points, spin-polarised): 84 s to 1.8 min each on 16 vCPUs (AMD EPYC).", "PBEsol+U single point, 4 runs (18 atoms, 18 k-points, spin-polarised): 16 to 19 s each on 4 vCPUs (AMD EPYC), summing to 68 s.", "PBEsol+U search for the lowest filling of the orbitals (18 atoms, 18 k-points, spin-polarised, light settings): 50 s on 4 vCPUs (AMD EPYC).", "HSE06 single point with band energies (18 atoms, 75 k-points, bands at 5 k-points, spin-polarised): 4.8 min on 16 vCPUs (AMD EPYC).", "r²SCAN single point with independent-particle optics, 2 runs (18 atoms, 216 k-points, spin-polarised): 51 s (1 k-point for the optics, 41 empty bands) and 7.6 min (64 empty bands) on 16 vCPUs (AMD EPYC).", "Together these used 4.5 vCPU-hours."]}}